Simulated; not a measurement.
{"material": "amorphous Si₈₅B₁₅ oxynitride with 6% N", "family": "silicate glasses and oxynitrides", "design": {"base": "Si", "second": "B", "second_percent": 15, "third": null, "third_percent": 0, "fourth": null, "fourth_percent": 0, "nitrogen": 6}, "nominal_atomic_percent": {"B": 5.23, "N": 3.91, "O": 61.24, "Si": 29.63}, "method": "One cell of this glass, which learned potentials quenched from the melt and DFT then relaxed. One cell's values scatter about the glass's. Springs kept the hot anions from pairing. So fast a quench leaves more disorder than a real glass has, and the composition may really crystallise or unmix. VASP then calculated the cells in r²SCAN+rVV10 at one k-point, without spin. A cell counts as relaxed if no force is over 0.15 eV/Å. A learned potential proposes how the ions follow a strain or a field, and directions in which it slides are pinned. That can leave one cell's modulus a fifth too high. The moduli are Voigt's averages, an upper bound. Neighbours are counted within 1.32 times the cation's usual distance to its three nearest anions, and their means are over the cations. The mean bond length averages each kind of bond's median. The formation energy is from the elements' crystals and molecules, whose runs had their own cutoff and k-meshes, with no correction. The electrons' responses are plain r²SCAN's. The spectrum is of independent electrons on a finer mesh, with the empty bands raised by HSE06's shift. Tauc's line is fitted where α is 30,000 to 200,000 per cm, and no gap is given where it ends well below the cells' lowest transitions. The index is at 633 nm, from ε∞ in a finite field, with that spectrum's dispersion.", "check_against_measurements": {"summary": "Against measurements on dense films and bulk glasses of oxides and oxynitrides, this method's mean error, and its root-mean-square error in a change, were: density 1% low and 5% (45 cases); Young's modulus 18% low and 21% (29 cases); index 1% high and 3% (34 cases); dielectric constant κ 3% low and 37% (76 cases); Tauc gap 13% low and 23% (31 cases, and 1 with no value). Over amorphous materials of all sorts, they were 1% high and 2% for 50 bond lengths, and 1% high and 13% for 53 coordination numbers. No formation energy or thermal conductivity was compared.", "properties": {"density": {"bar": "met", "least_change_taken_as_resolved": "12%"}, "Young's modulus": {"bar": "missed, with an error in a change of 21% (23% among films), against a bar of 11% and 64% for predicting no change", "least_change_taken_as_resolved": "26%"}, "refractive index": {"bar": "missed, with an error in a change of 4.1% among films, against a bar of 3.5% and 19% for predicting no change", "least_change_taken_as_resolved": "7%"}, "dielectric constant κ": {"bar": "missed, with an error in a change of 37% (45% among films), against a bar of 15% and 90% for predicting no change", "least_change_taken_as_resolved": "57%"}, "Tauc gap": {"bar": "missed, with an error in a change of 23%, against a bar of 9% and 39% for predicting no change", "least_change_taken_as_resolved": "26%"}, "mean bond length": {"bar": "missed, with an error in a change of 2.7% among films, against a bar of 2% and 22% for predicting no change", "least_change_taken_as_resolved": "4%"}, "mean coordination number": {"bar": "missed, with an error in a change of 13% (15% among films), against a bar of 10% and 69% for predicting no change", "least_change_taken_as_resolved": "17%"}}}, "atoms_in_the_cell": {"B": 5, "N": 3, "O": 61, "Si": 29}, "density_g_per_cm3": 2.227, "youngs_modulus_gpa": 61.744, "mean_coordination": 3.882, "mean_bond_length_angstrom": 1.598, "formation_energy_ev_per_atom": -2.77, "static_dielectric_constant": 4.376, "refractive_index": 1.489, "tauc_gap_ev": 6.849, "bulk_modulus_gpa": 35.935, "shear_modulus_gpa": 25.438, "electronic_dielectric_constant": 2.192, "hse06_gap_between_levels_at_gamma_ev": 5.332, "failures": [], "structure_from_the_learned_potential": {"cubic_cell_side_angstrom": 11.22, "positions_angstrom": {"B": [[1.093, 4.881, 7.871], [10.361, 10.181, 11.136], [8.727, 1.023, 11.084], [2.693, 11.009, 4.104], [6.396, 9.027, 4.161]], "N": [[9.547, 1.948, 4.861], [3.144, 9.779, 4.794], [5.187, 0.827, 3.212]], "O": [[4.5, 10.578, 1.09], [10.495, 9.163, 0.818], [5.434, 5.266, 5.287], [2.623, 0.084, 2.789], [6.984, 2.117, 7.637], [4.527, 3.882, 3.387], [9.138, 10.987, 6.639], [6.572, 5.165, 7.599], [3.911, 3.5, 10.057], [5.718, 5.349, 10.089], [3.036, 8.692, 11.188], [10.635, 4.209, 11.149], [5.86, 6.02, 2.267], [7.754, 3.983, 5.546], [5.082, 0.196, 5.972], [9.826, 6.189, 4.483], [9.569, 6.484, 7.192], [7.551, 6.638, 5.607], [2.583, 0.731, 5.15], [9.548, 0.007, 0.258], [1.628, 8.207, 9.124], [7.984, 6.452, 9.386], [1.731, 3.006, 0.024], [10.902, 4.927, 2.476], [8.454, 1.235, 9.748], [6.108, 3.542, 1.279], [5.446, 8.204, 0.62], [3.768, 1.836, 1.073], [11.03, 9.31, 7.479], [0.158, 2.393, 9.369], [3.241, 6.256, 10.083], [10.348, 7.642, 9.429], [3.215, 7.161, 5.449], [4.71, 10.124, 9.773], [4.885, 1.193, 8.203], [6.643, 8.431, 2.96], [4.064, 7.855, 2.942], [7.871, 3.818, 9.428], [3.01, 0.978, 9.923], [2.971, 4.465, 5.452], [8.135, 1.802, 0.81], [11.045, 10.131, 9.945], [1.654, 5.899, 7.172], [0.106, 7.519, 2.68], [5.453, 8.521, 5.033], [6.862, 1.509, 5.304], [4.838, 2.829, 6.041], [9.393, 8.565, 5.544], [3.976, 4.958, 0.958], [0.15, 1.206, 6.867], [1.05, 7.119, 0.243], [3.154, 10.646, 7.643], [8.504, 8.739, 7.991], [6.975, 10.235, 4.453], [1.107, 4.825, 9.244], [1.142, 5.948, 4.497], [9.787, 6.588, 0.802], [8.521, 4.376, 1.351], [0.502, 3.843, 7.176], [9.448, 2.405, 7.653], [7.612, 2.814, 3.207]], "Si": [[6.854, 5.243, 6.01], [8.127, 2.403, 8.69], [4.471, 9.405, 0.031], [3.959, 0.099, 8.932], [7.006, 5.181, 9.144], [7.612, 3.081, 1.637], [2.258, 7.498, 10.456], [11.114, 2.494, 7.804], [3.152, 2.298, 10.887], [5.119, 4.576, 2.044], [10.986, 7.651, 1.092], [9.505, 9.448, 6.901], [4.199, 5.028, 10.57], [9.054, 7.284, 8.536], [8.058, 2.606, 4.724], [0.628, 3.654, 10.292], [5.658, 1.659, 6.817], [0.158, 8.842, 8.994], [4.443, 4.023, 5.008], [4.056, 0.567, 2.071], [5.496, 7.598, 2.151], [9.871, 1.13, 6.189], [11.124, 6.146, 3.528], [9.96, 5.015, 1.149], [3.918, 8.278, 4.518], [9.122, 6.965, 5.677], [6.032, 0.335, 4.455], [3.442, 10.893, 6.077], [2.245, 5.887, 5.646]]}}, "structure_relaxed_by_dft": {"cubic_cell_side_angstrom": 11.205, "positions_angstrom": {"B": [[1.084, 4.891, 7.87], [10.348, 10.174, 11.116], [8.701, 1.014, 11.075], [2.698, 11.0, 4.078], [6.406, 8.998, 4.166]], "N": [[9.523, 1.939, 4.852], [3.136, 9.763, 4.78], [5.196, 0.833, 3.205]], "O": [[4.523, 10.573, 1.07], [10.504, 9.149, 0.804], [5.415, 5.25, 5.28], [2.639, 0.084, 2.762], [6.981, 2.128, 7.625], [4.491, 3.872, 3.387], [9.117, 10.988, 6.652], [6.561, 5.167, 7.597], [3.907, 3.498, 10.031], [5.719, 5.342, 10.091], [3.035, 8.673, 11.204], [10.602, 4.19, 11.128], [5.85, 5.993, 2.269], [7.737, 3.976, 5.551], [5.069, 0.184, 5.953], [9.811, 6.183, 4.478], [9.55, 6.478, 7.184], [7.53, 6.633, 5.595], [2.578, 0.741, 5.134], [9.52, 11.204, 0.262], [1.645, 8.22, 9.114], [7.984, 6.452, 9.387], [1.738, 3.015, 0.033], [10.873, 4.916, 2.465], [8.426, 1.227, 9.736], [6.076, 3.524, 1.27], [5.456, 8.185, 0.618], [3.783, 1.84, 1.061], [11.021, 9.302, 7.453], [0.18, 2.382, 9.36], [3.244, 6.253, 10.058], [10.352, 7.644, 9.413], [3.209, 7.144, 5.432], [4.691, 10.084, 9.748], [4.907, 1.162, 8.194], [6.662, 8.392, 2.97], [4.076, 7.851, 2.931], [7.88, 3.822, 9.417], [3.005, 0.98, 9.899], [2.957, 4.453, 5.478], [8.109, 1.802, 0.809], [11.033, 10.138, 9.92], [1.634, 5.916, 7.167], [0.105, 7.502, 2.673], [5.447, 8.503, 5.03], [6.846, 1.503, 5.306], [4.817, 2.815, 6.044], [9.368, 8.56, 5.535], [3.951, 4.951, 0.956], [0.156, 1.204, 6.848], [1.049, 7.094, 0.238], [3.132, 10.644, 7.626], [8.494, 8.738, 7.987], [6.977, 10.214, 4.46], [1.1, 4.833, 9.244], [1.143, 5.922, 4.482], [9.765, 6.58, 0.79], [8.49, 4.37, 1.344], [0.5, 3.847, 7.174], [9.445, 2.397, 7.647], [7.575, 2.823, 3.209]], "Si": [[6.834, 5.237, 6.007], [8.117, 2.402, 8.684], [4.474, 9.382, 0.034], [3.953, 0.088, 8.917], [7.005, 5.184, 9.141], [7.581, 3.076, 1.636], [2.26, 7.49, 10.444], [11.119, 2.487, 7.795], [3.151, 2.296, 10.868], [5.092, 4.558, 2.042], [10.971, 7.637, 1.085], [9.49, 9.447, 6.889], [4.195, 5.026, 10.553], [9.049, 7.285, 8.533], [8.044, 2.605, 4.718], [0.627, 3.653, 10.285], [5.663, 1.647, 6.801], [0.172, 8.85, 8.973], [4.42, 4.006, 5.009], [4.073, 0.57, 2.058], [5.51, 7.577, 2.146], [9.846, 1.146, 6.193], [11.107, 6.13, 3.521], [9.929, 5.006, 1.138], [3.914, 8.264, 4.509], [9.102, 6.959, 5.668], [6.027, 0.324, 4.45], [3.425, 10.877, 6.058], [2.232, 5.879, 5.644]]}}, "run_times": ["melt and quench on the learned potential PET-MAD-S 1.6 (with VASP's single points, to correct its pressure), 6 runs (98 to 103 atoms): 6,037 to 6,638 s each on 4 vCPUs (AMD EPYC).", "r²SCAN+rVV10 relaxation in VASP, 6 runs (98 to 103 atoms): 210 to 751 s each on 16 vCPUs (AMD EPYC, Intel Xeon).", "r²SCAN response to a field in VASP, 4 runs (98 to 103 atoms): 755 to 2,347 s each on 16 vCPUs (AMD EPYC, Intel Xeon).", "r²SCAN response to a field in VASP (again, by damped steps, as the Born charges had missed their sum rule), 3 runs (98 to 103 atoms): 2,187 to 3,184 s each on 16 vCPUs (AMD EPYC).", "r²SCAN+rVV10 force constants in VASP, 4 runs (98 to 103 atoms): 532 to 809 s each on 16 vCPUs (AMD EPYC).", "r²SCAN+rVV10 elastic constants in VASP, 6 runs (98 to 103 atoms): 805 to 1,192 s each on 16 vCPUs (AMD EPYC, Intel Xeon).", "HSE06 levels in VASP, 4 runs (98 to 103 atoms): 121 to 398 s each on 16 vCPUs (AMD EPYC, Intel Xeon).", "r²SCAN optical spectrum in VASP, 4 runs (98 to 103 atoms): 625 to 789 s each on 16 vCPUs (AMD EPYC)."]}